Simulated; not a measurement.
{"fragment": "SiH3CH3", "formula": "SiCH6", "covered_by": "Br*, 10 in the cell, or 7.4 a nm²", "face": "Mo₃Si(110)", "about": "Part of a network of reactions for the thermal atomic layer deposition of Mo3Si on itself. The slab was cut from the crystal at rev-vdW-DF2's lattice (a = 4.891 Å), and is 6.7 Å thick, with its lowest 44% of atoms held and Si outermost. In rev-vdW-DF2 it had the lowest surface energy of 15 endings of 5 low-index faces that aren't polar, each in its smallest cell, at chemical potentials midway between those of the film's equilibria with its two neighbouring solids. In rev-vdW-DF2's tests of this slab with Cl, CO and an adatom, a finer k-mesh than the energies' moved an energy of adsorption by up to 0.008 eV (0.5%), a wider cell (where the site was the same) by 0.005 eV (0.3%), and more held layers by 0.05 eV (3.1%), where the percentages are of those energies' mean size.", "method": "Plane-wave PAW DFT in our DFT code. rev-vdW-DF2 made the structures and vibrations, from starts that learned potentials proposed, and r²SCAN+rVV10, optB88-vdW and RPBE are single points on those structures. optB88-vdW is close kin to rev-vdW-DF2, so their agreement shows little. RPBE has no dispersion, so it binds large fragments too weakly, to the slab and to each other. A star marks what is adsorbed. Energies are electronic, with no zero-point energy unless they say so. PET-MAD ran with D3 dispersion. The slab is Mo48Si24, with its lowest 32 atoms held, in a cell of 1.35 nm² by 27.5 Å, with a dipole correction. Its k-mesh is 2×2 shifted for structures and 3×3 shifted for energies, which are extrapolated from a Gaussian smearing of 0.2 eV. Each energy had a search for lower electronic states. rev-vdW-DF2's also tested for a magnet, and the other methods have spin only where it found one. In a bond or a structure the slab's atoms are marked (s) and the layer's (l), and z is from the slab's highest atom under the layer alone. Atoms count as bonded within 1.22 times the sum of their covalent radii plus 0.1 Å, and hollows of different stacking aren't told apart. Wavenumbers are with the slab held still, so by the reduced mass the stretch of a bond to one of its atoms is too low, by up to about half where that atom is much the lighter. The layer is held still too, so the stretch of a heavy atom's bond to one of its light atoms can be several times too low. The layer's copies are spectators, and whatever the equation names is added to them. Every structure has that same count, which stay whole on the slab but are arranged anew, and its energy is taken against the layer alone, as its own search arranged it, which needn't be the lowest way. What is added can squeeze the spectators into the rest of a small cell, which can cost more than on a wide face at this coverage. Only a metal atom that is added, bare or in a complex, may bond to spectators, and not if one of its ligands is their like. Any other bond to one counts as another species, and so as another step. Whether such a layer would form, or last at a process's temperature, isn't tested here.", "the_layer_alone_in_rev-vdW-DF2": {"copies_by_their_bonds": {"Br to 1 Mo and 1 Si": 6, "Br to 1 Mo": 2, "Br to 1 Si": 2}}, "known_errors": ["Against 9 binding energies of H, O and small molecules on Ru, Rh and Ir, derived from measurements, the mean absolute error was 0.33 eV (29% of the mean size) in rev-vdW-DF2, 0.49 (43%) in r²SCAN+rVV10, 0.33 (29%) in optB88-vdW and 0.29 (25%) in RPBE. In rev-vdW-DF2, all of them were too strong. RPBE's error is mostly that of NH₃ and two alkanes, which it binds too weakly or not at all. In rev-vdW-DF2, 7 differences between them of over 0.2 eV (0.61 on average) were 25% off, and 100% had the right sign. So rev-vdW-DF2 missed our pass mark (0.2 eV and 25%, with differences under 50% off and 85% right in sign). Trends between faces are barely tested. No measured case had a halogen, a precursor or a large ligand, or was on Mo or a compound.", "That check is of clean faces. Among spectators only two values were checked, water's binding among O on Ru and CO's barrier to burning among O on Rh (with 0.44 of a layer, against the measured 0.5), and the mean absolute error was 0.18 eV (20% of the mean size) in rev-vdW-DF2, 0.33 (37%) in r²SCAN+rVV10, 0.18 (21%) in optB88-vdW and 0.27 (30%) in RPBE. These are too few for a pass.", "A lower arrangement may exist. A fragment that is no step's reactant has seldom had such a start.", "Of 161 random states and tops on covered faces, a search twice as long from another seed found one lower by over 0.1 eV for 29 (18%), by 1.12 eV at most, and only a higher one for 25. It found one for 1 of the 2 that had none.", "In 14 random cases with no spin in the narrower cells, VASP's r²SCAN+rVV10 gave the saddles' heights over their two ends within 0.008 eV of this program's on average (1.0% of their mean size), and 0.04 eV at worst."], "search": "The learned potential PET-MAD relaxed 56 starts, and then 72 changes to the lowest. The starts brought the free molecule down onto the layer or into a hole in it, or took its poses from the clean face, so a lower form may lie behind a barrier. Some were set aside, as it bonded to a spectator (2 starts); a spectator rose out of contact with the slab (2 starts). Another learned potential relaxed the lowest again. DFT relaxed 5 of the proposed structures.", "reaction": "SiH3CH3(g) → SiH3CH3*", "its_energy_eV": {"covered": {"rev-vdW-DF2": -0.23, "r²SCAN+rVV10": -0.25, "optB88-vdW": -0.31, "RPBE": 0.12, "range": "0.43 eV, 189% of their mean size (0.08 eV without RPBE)", "signs": "differ, but only by RPBE's"}, "clean": {"rev-vdW-DF2": -1.43, "r²SCAN+rVV10": -1.54, "optB88-vdW": -1.3, "RPBE": -0.75}}, "rise_from_the_clean_face_eV": {"rev-vdW-DF2": 1.2, "r²SCAN+rVV10": 1.3, "optB88-vdW": 0.98, "RPBE": 0.87, "range": "0.43 eV, 40% of their mean size (0.32 eV without RPBE)", "signs": "agree"}, "entrance": {"about": "A rough estimate of what it costs to get through the layer. PET-MAD pressed the molecule through the layer onto the slab and lifted it off in several ways, and DFT relaxed only the highest point of the lowest one or two, with the height of its centre held and springs that keep its bonds from stretching far, which can raise it. A point whose layer then moved by over 0.8 Å is passed over, so the easiest way in may be lower. It lay 2.5 Å from the slab. That is no saddle, it includes any rearranging of the layer, and the factor has no entropy.", "above_the_free_molecule_eV": {"rev-vdW-DF2": 0.75, "r²SCAN+rVV10": 0.74, "optB88-vdW": 0.69, "RPBE": 1.62, "range": "0.93 eV, 98% of their mean size (0.06 eV without RPBE)", "signs": "agree"}, "°C": [200, 300, 400], "log10_Boltzmann_factor": {"rev-vdW-DF2": [-8.0, -6.6, -5.6], "r²SCAN+rVV10": [-7.9, -6.5, -5.6], "optB88-vdW": [-7.4, -6.1, -5.2], "RPBE": [-17.3, -14.3, -12.2], "range": [9.9, 8.2, 7.0], "range_without_RPBE": [0.6, 0.5, 0.4]}}, "in_rev-vdW-DF2": {"bonded": "it lies clear of the slab", "bonded_on_the_clean_face": "Si to 2 Mo and 2 Si; H to 1 Mo (×2)", "bonds_to_the_slab_Å": "none, and the nearest contact is 4.23 Å", "own_bonds_Å": {"C1–H2": 1.1, "C1–H3": 1.1, "C1–H4": 1.1, "C1–Si5": 1.88, "Si5–H6": 1.5, "Si5–H7": 1.49, "Si5–H8": 1.49}, "bader_charge_e": -0.01, "bader_charges_e": {"C1": -0.71, "H2": 0.01, "H3": 0.01, "H4": 0.02, "Si5": 2.66, "H6": -0.67, "H7": -0.66, "H8": -0.67}, "work_function_eV": {"the_layer_alone": 5.41, "with_it": 5.46}, "wavenumbers_cm-1": "26 30 39 53 72 107 210 508 509 681 857 859 914 925 932 1242 1408 1412 2148 2152 2155 2946 3020 3025", "to_the_nearest_spectators_Å": ["H4–Br(l) 3.24", "H4–Br(l) 3.48", "Si5–Br(l) 4.09"], "structure_Å": "C1 0.00 0.00 4.90; H2 0.47 -0.97 5.11; H3 -0.94 0.06 5.46; H4 -0.25 0.03 3.83; Si5 1.14 1.42 5.37; H6 2.45 1.30 4.66; H7 0.53 2.73 5.02; H8 1.41 1.40 6.84; Br(l) -3.07 -0.34 2.27; Br(l) -0.50 -2.72 1.72; Br(l) 2.04 0.03 1.63"}, "notes": ["SiH3CH3* is bound differently on the clean face (Si to 2 Mo and 2 Si; H to 1 Mo (×2)), so the two faces' values are of unlike states."], "run_times": ["a search for a fragment's layers with the learned potential PET-MAD (92 atoms): 2,892 s on 16 vCPUs (AMD EPYC).", "anneals by molecular dynamics, and relaxations with a learned potential, and not DFT (82 atoms): 86 s on one shared H100.", "relaxations with a learned potential, and not DFT, 2 runs (82 to 90 atoms): 1 to 2 s each on one shared H100.", "rev-vdW-DF2 relaxation of a slab in our DFT code, 9 runs (82 to 90 atoms): 75 to 339 s each on 16 vCPUs (AMD EPYC, Intel Xeon).", "rev-vdW-DF2 single point on a slab in our DFT code, with a search for lower electronic states, 7 runs (82 to 90 atoms): 21 to 805 s each on 16 vCPUs (AMD EPYC, Intel Xeon).", "a search for a fragment's poses with the learned potential PET-MAD (80 atoms): 609 s on 16 vCPUs (AMD EPYC).", "a search for a fragment's poses among spectators with the learned potential PET-MAD (90 atoms): 699 s on 16 vCPUs (AMD EPYC).", "r²SCAN+rVV10 single point on a slab in our DFT code, with a search for lower electronic states, 4 runs (82 to 90 atoms): 125 to 356 s each on 16 vCPUs (AMD EPYC, Intel Xeon).", "optB88-vdW single point on a slab in our DFT code, with a search for lower electronic states, 4 runs (82 to 90 atoms): 44 to 193 s each on 16 vCPUs (AMD EPYC, Intel Xeon).", "RPBE single point on a slab in our DFT code, with a search for lower electronic states, 4 runs (82 to 90 atoms): 39 to 86 s each on 16 vCPUs (AMD EPYC, Intel Xeon).", "rev-vdW-DF2 force constants of an adsorbate by finite differences in our DFT code, 2 runs (90 atoms): 502 to 542 s each on 16 vCPUs (AMD EPYC, Intel Xeon).", "rev-vdW-DF2 relaxation with a molecule's height held in our DFT code, with the learned potential PET-MAD choosing the steps, 2 runs (90 atoms): 71 to 94 s each on 16 vCPUs (AMD EPYC)."]}